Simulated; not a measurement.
{"series": "Capture at the (+1/0) level of Li on a cation's site, in several hosts", "what_changes": "the host", "about": "These values are gathered from the members' own records, and the series may have further members that aren't given here. A pair of members is compared in the methods that have both. The methods disagree on it if two put it in opposite orders, each by more than any stated margin, and it's otherwise too close to tell if one is within that margin. Signs are counted likewise. A percentage is null where the mean size is within the margin. Agreement between methods doesn't show that they're right.", "quantities": [{"quantity": "the level above the valence band, in eV", "methods_and_checks": ["DFT, in supercells of 120 to 224 sites, with the screened hybrid HSE06, r²SCAN with 1/ε∞ of exact exchange (DD-r²SCAN), the middle-range hybrid HISS and plain r²SCAN. Each has its own band edges and its own curves, along the line between the two charges' minima. A small v is a vacancy. HSE06's levels passed their lab check, missing 55 measured ones, mostly in Si, Ge and GaN, by 0.13 eV on average (10% of the gap), while HISS's and r²SCAN's failed it. HSE06's differences within a host missed by 0.14 eV, nearly their own mean size, its only three in oxides were about 0.4 eV too shallow, and no gate oxide or silicon nitride was checked."], "members": [{"member": "Li_In in bixbyite In₂O₃", "note": "It lies on site 2 of In's 2 kinds (6 O at a mean 2.19 Å in the crystal). Its own record has further notes. The search for starts, in HSE06 or r²SCAN, met a state well under its own lowest Li_In(+1), at this charge or another, in which the host had rearranged further or another defect had formed. That state wasn't taken as a start.", "DD-r²SCAN": 1.16, "HISS": 1.13}, {"member": "Li_Zn in crystalline InGaZnO₄, with Ga and Zn ordered in rows", "note": "Its own record has further notes."}, {"member": "Li_Ga in wurtzite GaN", "note": "Its own record has further notes. It's outside the gap in r²SCAN. The search for starts, in HSE06 or r²SCAN, met a state well under its own lowest Li_Ga(+1), at this charge or another, in which the host had rearranged further or another defect had formed. That state wasn't taken as a start.", "DD-r²SCAN": 0.33, "HISS": 0.41, "r²SCAN": -0.11}, {"member": "Li_Ga in β-Ga₂O₃", "note": "It lies on site 1 of Ga's 2 kinds (4 O at a mean 1.84 Å in the crystal). Its own record has further notes.", "DD-r²SCAN": 1.93, "HISS": 1.77, "r²SCAN": 0.25}, {"member": "Li_Al in wurtzite AlN", "note": "Its own record has further notes.", "DD-r²SCAN": 1.04, "HISS": 0.96, "r²SCAN": 0.06}, {"member": "Li_Hf in monoclinic HfO₂", "note": "Its own record has further notes. It's outside the gap in r²SCAN. The search for starts, in HSE06 or r²SCAN, met a state well under its own lowest Li_Hf(+1), at this charge or another, in which the host had rearranged further or another defect had formed. That state wasn't taken as a start.", "DD-r²SCAN": 1.1, "HISS": 1.17, "r²SCAN": -0.06}, {"member": "Li_Al in α-Al₂O₃", "DD-r²SCAN": 1.85, "HISS": 1.29, "r²SCAN": 0.19}, {"member": "Li_Be in wurtzite BeO", "note": "It's outside the gap in r²SCAN.", "DD-r²SCAN": 1.23, "HISS": 0.59, "r²SCAN": -0.17}]}, {"quantity": "the mean of the two charges' relaxation energies, in eV", "methods_and_checks": ["DFT, in supercells of 120 to 224 sites, with the screened hybrid HSE06, r²SCAN with 1/ε∞ of exact exchange (DD-r²SCAN), the middle-range hybrid HISS and plain r²SCAN. Each has its own band edges and its own curves, along the line between the two charges' minima. A small v is a vacancy. These missed their lab check: 20 in HSE06, mostly in GaN, were too large by 0.17 eV on average (53% of their mean), as an offset and not a factor, though changes within a host were good to 28%."], "members": [{"member": "Li_In in bixbyite In₂O₃", "note": "It lies on site 2 of In's 2 kinds (6 O at a mean 2.19 Å in the crystal). Its own record has further notes.", "HISS": 1.11}, {"member": "Li_Zn in crystalline InGaZnO₄, with Ga and Zn ordered in rows", "note": "Its own record has further notes. HSE06's, DD-r²SCAN's and HISS's rest on an extended curve."}, {"member": "Li_Ga in wurtzite GaN", "note": "Its own record has further notes. HSE06's, DD-r²SCAN's, HISS's and r²SCAN's rest on an extended curve.", "DD-r²SCAN": 0.6, "HISS": 0.79}, {"member": "Li_Ga in β-Ga₂O₃", "note": "It lies on site 1 of Ga's 2 kinds (4 O at a mean 1.84 Å in the crystal). Its own record has further notes. r²SCAN's rests on an extended curve.", "DD-r²SCAN": 1.34, "HISS": 1.43, "r²SCAN": 0.69}, {"member": "Li_Al in wurtzite AlN", "note": "Its own record has further notes. r²SCAN's rests on an extended curve.", "DD-r²SCAN": 0.84, "HISS": 0.96, "r²SCAN": 0.48}, {"member": "Li_Hf in monoclinic HfO₂", "note": "Its own record has further notes. HSE06's, DD-r²SCAN's, HISS's and r²SCAN's rest on an extended curve.", "DD-r²SCAN": 1.47, "HISS": 1.63, "r²SCAN": 0.91}, {"member": "Li_Al in α-Al₂O₃", "note": "HSE06's and r²SCAN's rest on an extended curve.", "DD-r²SCAN": 1.64, "HISS": 1.63, "r²SCAN": 1.03}, {"member": "Li_Be in wurtzite BeO", "note": "HSE06's, DD-r²SCAN's, HISS's and r²SCAN's rest on an extended curve.", "DD-r²SCAN": 1.52, "HISS": 1.47, "r²SCAN": 0.39}]}, {"quantity": "the classical barrier to capturing an electron, in eV, where the level is in the gap and the curves give one under 2.5", "methods_and_checks": ["DFT, in supercells of 120 to 224 sites, with the screened hybrid HSE06, r²SCAN with 1/ε∞ of exact exchange (DD-r²SCAN), the middle-range hybrid HISS and plain r²SCAN. Each has its own band edges and its own curves, along the line between the two charges' minima. A small v is a vacancy. These missed their lab check: half of 16 in HSE06 were 0.12 to 2.3 eV where the measured activation energy is under 0.09, so a high one doesn't show that the real capture is slow."], "members": [{"member": "Li_In in bixbyite In₂O₃", "note": "It lies on site 2 of In's 2 kinds (6 O at a mean 2.19 Å in the crystal). Its own record has further notes."}, {"member": "Li_Zn in crystalline InGaZnO₄, with Ga and Zn ordered in rows", "note": "Its own record has further notes. HSE06's, DD-r²SCAN's and HISS's rest on an extended curve."}, {"member": "Li_Ga in wurtzite GaN", "note": "Its own record has further notes. HSE06's is not found, as the level stops moving. HISS's rests on an extended curve. In HSE06 the carrier moves to other atoms on the way to the conduction band, and the curves follow it."}, {"member": "Li_Ga in β-Ga₂O₃", "note": "It lies on site 1 of Ga's 2 kinds (4 O at a mean 1.84 Å in the crystal). Its own record has further notes. HSE06's is not found, as the level stops moving. DD-r²SCAN's and HISS's rest on an extended curve. In HSE06 the carrier moves to other atoms on the way to the conduction band, and the curves follow it."}, {"member": "Li_Al in wurtzite AlN", "note": "Its own record has further notes. HSE06's is not found, as the level stops moving. In HSE06 the carrier moves to other atoms on the way to the conduction band, and the curves follow it."}, {"member": "Li_Hf in monoclinic HfO₂", "note": "Its own record has further notes. HSE06's is 2.1 to over 2.5, by where the extension begins. HISS's rests on an extended curve. In HSE06 the range of the electron's barrier includes an extension from a point at which two orbitals seem to mix, which tends to be too high."}, {"member": "Li_Al in α-Al₂O₃", "note": "HSE06's is over 2.5."}, {"member": "Li_Be in wurtzite BeO", "note": "HSE06's is over 2.5."}]}, {"quantity": "the classical barrier to capturing a hole, in eV, where the level is in the gap and the curves give one under 2.5", "methods_and_checks": ["DFT, in supercells of 120 to 224 sites, with the screened hybrid HSE06, r²SCAN with 1/ε∞ of exact exchange (DD-r²SCAN), the middle-range hybrid HISS and plain r²SCAN. Each has its own band edges and its own curves, along the line between the two charges' minima. A small v is a vacancy. These missed their lab check: half of 16 in HSE06 were 0.12 to 2.3 eV where the measured activation energy is under 0.09, so a high one doesn't show that the real capture is slow."], "members": [{"member": "Li_In in bixbyite In₂O₃", "note": "It lies on site 2 of In's 2 kinds (6 O at a mean 2.19 Å in the crystal). Its own record has further notes. HSE06's, DD-r²SCAN's and HISS's rest on an extended curve.", "DD-r²SCAN": 0.0}, {"member": "Li_Zn in crystalline InGaZnO₄, with Ga and Zn ordered in rows", "note": "Its own record has further notes. HSE06's, DD-r²SCAN's and HISS's rest on an extended curve."}, {"member": "Li_Ga in wurtzite GaN", "note": "Its own record has further notes. HSE06's, DD-r²SCAN's and HISS's rest on an extended curve.", "DD-r²SCAN": 0.03, "HISS": 0.04}, {"member": "Li_Ga in β-Ga₂O₃", "note": "It lies on site 1 of Ga's 2 kinds (4 O at a mean 1.84 Å in the crystal). Its own record has further notes. DD-r²SCAN's, HISS's and r²SCAN's rest on an extended curve.", "DD-r²SCAN": 0.07, "HISS": 0.02, "r²SCAN": 0.07}, {"member": "Li_Al in wurtzite AlN", "note": "Its own record has further notes. DD-r²SCAN's rests on an extended curve.", "HISS": 0.0, "r²SCAN": 0.09}, {"member": "Li_Hf in monoclinic HfO₂", "note": "Its own record has further notes. HSE06's, DD-r²SCAN's and HISS's rest on an extended curve.", "DD-r²SCAN": 0.02, "HISS": 0.03}, {"member": "Li_Al in α-Al₂O₃", "note": "HSE06's, DD-r²SCAN's and r²SCAN's rest on an extended curve.", "DD-r²SCAN": 0.02}, {"member": "Li_Be in wurtzite BeO", "note": "HSE06's and DD-r²SCAN's rest on an extended curve."}]}]}